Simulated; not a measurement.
{"formula": "MgSbO2Br", "space_group": "P2_1/m", "property": "spin–orbit splittings at the band edges", "method": {"name": "r²SCAN with spin–orbit coupling", "program": "dft", "known_error": "In our tests on 11 semiconductors with no atom heavier than tellurium, r²SCAN's split-off energies were typically 5% under the measured ones (in Carrier and Wei, arXiv:cond-mat/0403409), while its gaps are usually too narrow, and its spin splittings have had only one test against measurement (Sakano et al., arXiv:1205.3005)."}, "notes": ["The bands, and so the gap, were made self-consistent with spin–orbit coupling, with no atom moved.", "The crystal has an inversion, which with time reversal keeps every level twofold, so no band's spins are split.", "Coordinates of k are in the reciprocal axes of the conventional cell.", "The remaining notes are on the crystal's structure and ground state.", "The gap in r²SCAN+rVV10 is typically 20 to 30% too narrow, by our tests."], "structure": {"cell": {"a": 6.109, "b": 3.935, "c": 7.33, "beta": 98.92}, "sites": [["Mg", "2e", 0.1154, 0.25, 0.3901], ["Sb", "2e", 0.1834, 0.25, 0.896], ["O", "2e", 0.0009, 0.25, 0.6406], ["O", "2e", 0.9694, 0.25, 0.1043], ["Br", "2e", 0.5141, 0.25, 0.3081]], "relaxed_in": "r²SCAN+rVV10", "starting_structure": "a calculated one from the Alexandria database"}, "values": {"r²SCAN_gap_without_the_coupling_eV": 3.2, "r²SCAN_gap_with_the_coupling_eV": 3.15, "valence_top_at": "zone-boundary point k = (0.5, 0, −0.5)", "conduction_bottom_at": "near k = (0.5, 0.38, −0.49)", "valence_spin_splitting_meV": 0, "valence_spin_splitting_coefficient_α_eV_Å": 0, "conduction_spin_splitting_meV": 0, "conduction_spin_splitting_coefficient_α_eV_Å": 0}, "ground_state": {"method": "r²SCAN+rVV10", "program": "dft", "energy_above_hull_meV_per_atom": 34, "magnetic_order": "none"}, "notes_on_the_results": {"notes": ["Without the coupling, neither edge is a threefold level that lies clear of the other bands, so no split-off energy is given."]}, "run_times": {"this_property": ["r²SCAN single point, 2 runs (10 atoms): 7 s (60 k-points) and 12 s (210 k-points) on 4 vCPUs (Intel Xeon).", "r²SCAN single point with band energies (10 atoms, 60 k-points, bands at 122 k-points): 11 s on 16 vCPUs (Intel Xeon).", "r²SCAN single point with band energies (10 atoms, 60 k-points, bands at 43 k-points): 10 s on 4 vCPUs (Intel Xeon).", "r²SCAN+SOC single point with band energies (10 atoms, 60 k-points, with a search for the band edges over many further k-points): 16 s on 16 vCPUs (Intel Xeon).", "Together these used 9.1 vCPU-minutes."]}}